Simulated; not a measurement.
{"formula": "GaPSe3S", "space_group": "P1", "property": "spin–orbit splittings at the band edges", "method": {"name": "r²SCAN with spin–orbit coupling", "program": "dft", "known_error": "In our tests on 11 semiconductors with no atom heavier than tellurium, r²SCAN's split-off energies were typically 5% under the measured ones (in Carrier and Wei, arXiv:cond-mat/0403409), while its gaps are usually too narrow, and its spin splittings have had only one test against measurement (Sakano et al., arXiv:1205.3005)."}, "notes": ["The bands, and so the gap, were made self-consistent with spin–orbit coupling, with no atom moved.", "Coordinates of k are in the reciprocal axes of the conventional cell.", "The remaining notes are on the crystal's structure and ground state.", "The gap in r²SCAN+rVV10 is typically 20 to 30% too narrow, by our tests."], "values": {"r²SCAN_gap_without_the_coupling_eV": 1.82, "r²SCAN_gap_with_the_coupling_eV": 1.81, "valence_top_at": "near k = (0.5, 0.49, −0.49)", "conduction_bottom_at": "zone-boundary point k = (0, 0, 0.5)", "valence_spin_splitting_meV": 4, "valence_spin_splitting_coefficient_α_eV_Å": 0.15, "conduction_spin_splitting_meV": 0, "conduction_spin_splitting_coefficient_α_eV_Å": 0.07}, "structure": {"cell": {"a": 5.661, "b": 5.732, "c": 6.074, "alpha": 118.14, "beta": 116.98, "gamma": 89.82}, "sites": [["Ga", "1a", 0, 0, 0], ["P", "1a", 0.2413, 0.7492, 0.5071], ["Se", "1a", 0.3675, 0.405, 0.2536], ["Se", "1a", 0.5888, 0.1162, 0.7542], ["Se", "1a", 0.8767, 0.8496, 0.2528], ["S", "1a", 0.1428, 0.6465, 0.7424]], "relaxed_in": "r²SCAN+rVV10", "starting_structure": "a calculated one from the Open Quantum Materials Database"}, "ground_state": {"method": "r²SCAN+rVV10", "program": "dft", "energy_above_hull_meV_per_atom": 0, "magnetic_order": "none"}, "notes_on_the_results": {"notes": ["Without the coupling, neither edge is a threefold level that lies clear of the other bands, so no split-off energy is given.", "Spins at the valence edge: the band's two branches lie 3.9 meV apart. The edge lies 0.013 Å⁻¹ from the zone-boundary point k = (0.5, 0.5, −0.5), where time reversal makes them meet, and 1.1 meV higher than the band there. Near that point they part by 2αk, with a linear coefficient α of 0.15 eV Å roughly across [3 −1 0] and next to nothing along it. The spins mix Rashba's pattern with a radial one. Their component along any one axis makes up at most 55% of their squared length, with each direction of k weighted by its splitting squared. Rashba's pattern makes up 20% of the spins' squared length, with the same weights.", "Spins at the conduction edge: the band's two branches lie within 1 meV of each other. Near the zone-boundary point k = (0, 0, 0.5) they part by 2αk, with a linear coefficient α of 0.07 eV Å roughly along [2 3 2] and under 0.05 across it. The spins mix Rashba's pattern with a radial one. Their component along any one axis makes up at most 80% of their squared length, with each direction of k weighted by its splitting squared. Rashba's pattern makes up 31% of the spins' squared length, with the same weights."]}, "run_times": {"this_property": ["r²SCAN single point, 2 runs (6 atoms): 9 s (4×4×4 k-mesh) and 31 s (294 k-points) on 4 vCPUs (AMD EPYC).", "r²SCAN single point with band energies (6 atoms, 4×4×4 k-mesh, bands at 246 k-points): 17 s on 16 vCPUs (AMD EPYC).", "r²SCAN single point with band energies, 2 runs (6 atoms, 4×4×4 k-mesh): 12 s (bands at 30 k-points) and 15 s (bands at 59 k-points) on 4 vCPUs (AMD EPYC).", "r²SCAN+SOC single point with band energies (6 atoms, 4×4×4 k-mesh, with a search for the band edges over many further k-points): 25 s on 16 vCPUs (AMD EPYC).", "Together these used 16 vCPU-minutes."]}}